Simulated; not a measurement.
{"film": "amorphous Ga–Zn oxide (Ga:Zn = 2:1)", "defect": "one H in an oxygen vacancy", "method": "Plane-wave PAW DFT in VASP 6.6.1, with the potentials In_d, Ga_d_GW, Zn, O and H, at 450 eV, in a periodic amorphous cell of about 72 metal atoms, made self-consistent at the one k-point (¼, ¼, ¼). Each run begins with a rough one in PBEsol, which in a charged cell gives a BRMIX warning, as it starts from neutral atoms. Every run is a single point at a structure that r²SCAN relaxed in our DFT code, in a cell that a learned potential had quenched. A defect's structure is a minimum from a search about one site. It needn't be the lowest there, nor its charge the stable one. The cell has one defect for about 100 O, and a uniform background cancels any charge. Its O are matched to the perfect film's by the least movement, which also names any vacant site, and a distance from the defect is from the nearest of that site and its H. r²SCAN and LAK are meta-GGAs, and HSE06 is a screened hybrid. A hyperfine coupling, as ESR or ENDOR sees it, is between the cell's one unpaired electron and a nucleus, with the atoms at rest, scalar relativity and no spin–orbit coupling. It has an isotropic (Fermi contact) part and a dipolar one, and its principal values include both. The core's polarisation is included for O, and left out for the metals. The nuclear g-factors are 5.586 for ¹H, −0.758 for ¹⁷O, 1.231 for ¹¹⁵In, 1.344 for ⁶⁹Ga and 0.350 for ⁶⁷Zn, from PySCF's table. An atom's spin is that within its own sphere, so the atoms' spins add up to less than one, and H's small sphere holds only about 37% of a neutral H atom's. The spread is the share of the atoms over which the spin lies, by the participation ratio of their spins' sizes. The pattern's standard deviation is that in field of all the ESR lines together, resolved splittings included, from the couplings of all the cell's In, Ga and H, taken as those isotopes, over all directions, at a g of 2 and in a much greater field. It isn't one line's width, and where one nucleus gives most of it, ESR may see separate lines. In, Ga and Zn count as bonded to O within 2.65, 2.35 and 2.5 Å, and to H within 2.45, 2.2 and 2.25, and H to O within 1.3.", "film's_making": "The film is modelled by 8 cubic, periodic and stoichiometric cells of 168 atoms, with no surface and no hydrogen of their own. A learned potential cooled each from a melt, at 10 K/ps from 1,900 to 700 K, at no pressure. r²SCAN relaxed the cells to zero pressure, though a cube keeps a shear stress of about 1 GPa, and aged them: it put a vacancy (neutral, and +2) or a proton at each O, or a hydride beside each metal atom, relaxed, undid that and relaxed again, and kept any form that was over 0.04 eV lower with no O–O or metal–metal bond. A wider search can still find lower ones. A sputtered or ALD film isn't made so, and its structure may differ.", "known_errors": "Such a form is almost never the stable one, and many sites have none. Of about 2,100, 99% lay over the mean of the two neighbouring charges in HSE06, and a neutral H atom by 1.7 to 3.2 eV. In eight small radicals in r²SCAN, each element's largest principal values were on average within 3% of those of PySCF with all electrons. In another, whose spin lies in a p orbital of O, r²SCAN's isotropic part there was 50% too large, and HSE06's 4%. At a Zn with spin in its d shell, the core's term that is left out can exceed the isotropic coupling. In six defects' cells in r²SCAN, four k-points moved the largest isotropic coupling by at most 3%, though in three the gap closed, so a larger cell, which wasn't tried, might not hold the electron so. LAK's and HSE06's values are at r²SCAN's structure, and would differ at their own. No second code has repeated a film.", "lab_check": "Against the largest principal values at ten nuclei, of interstitial Zn in ZnSe, H in CaF₂, muonium in MgO and the radicals ZnH, GaO and InO, HSE06's median miss was 5%, with eight within 30%, which passes our bars of 15% and three quarters. r²SCAN's was 5%, and LAK's 6%. But the only Ga and In among them, in GaO and InO, were 46 and 68% too small in HSE06, 30 and 44% in r²SCAN, and 10 and 12% in LAK. We found no measured coupling of a vacancy, or in a film.", "series": "Hyperfine couplings: single H atoms in oxygen vacancies in amorphous Ga–Zn oxide (Ga:Zn = 2:1)", "cell": {"name": "cell 7, site 112", "atoms_with_no_defect": "Ga48 Zn24 O96", "side_Å": 12.9, "film's_density_g/cm³": 5.08}, "charge": "0", "hydrogen_is": "H on metal", "metals_about_the_vacant_site_in_the_perfect_film": "Ga2Zn", "atoms_within_4_Å_of_the_defect_or_described_below,_by_their_numbers_in_this_cell,_xyz_in_Å": "the vacant site: -0.54 -0.16 0.34; H 167: 0.00 0.00 0.00; Ga 41: 0.75 -1.44 0.15; Zn 51: -0.98 0.78 -1.08; O 166: -1.54 -0.59 2.05; Ga 13: -2.81 -0.83 0.73; O 87: 1.75 -0.73 1.70; O 86: -2.83 0.36 -0.70; O 107: -0.09 -2.11 -1.54; O 91: -0.06 -2.75 1.24; O 108: -0.96 2.59 -0.51; O 106: -0.11 0.54 -2.80; O 122: 2.42 -1.43 -0.68; Ga 36: 1.13 0.63 2.75; Ga 38: 0.53 3.00 0.42; O 161: 0.63 2.24 2.07; Ga 34: -0.20 -2.02 3.00; Ga 8: 0.50 -1.16 -3.02; O 137: -2.91 -2.41 -0.28; O 164: 2.03 2.81 -0.62; O 82: 0.12 -0.38 3.97; Zn 48: -2.27 0.05 3.71; Ga 42: 3.61 -1.12 0.66; Zn 55: -4.74 -0.98 2.49; Zn 58: 5.98 -3.32 1.79; O 96: -5.76 0.39 1.61", "electrons": "one more than O²⁻, OH⁻, H⁻ and H₂ need", "spin's_spread": {"r²SCAN": 0.041, "LAK": 0.041, "HSE06": 0.037}, "atom_with_the_most_spin_in_its_sphere": {"r²SCAN": "Ga 13", "LAK": "Ga 13", "HSE06": "Ga 13"}, "nuclei,_which_are_any_H_and_the_atoms_with_the_most_spin_or_contact_density": [{"nucleus": "¹H of atom 167", "neighbours_(and_how_many_O_each_metal_has)": "Ga at 1.63 Å (4 O), Zn at 1.66 Å (3 O); nearest O at 2.55 and 2.62 Å", "spin_in_s,_p_and_d": {"r²SCAN": "0.001 0.000 0.000", "LAK": "0.001 0.000 0.000", "HSE06": "0.001 0.000 0.000"}, "isotropic_coupling_MHz": {"r²SCAN": 5.3, "LAK": 4.4, "HSE06": 3.6}, "principal_values_MHz": {"r²SCAN": [4.0, 4.6, 7.3], "LAK": [3.1, 3.8, 6.5], "HSE06": [2.2, 2.9, 5.7]}}, {"nucleus": "⁶⁹Ga of atom 13", "neighbours": "O at 1.84, 1.86 and 1.88 Å; nearest metal Zn at 2.62 Å", "from_the_defect_Å": 2.4, "in_the_perfect_film": "O at 1.79, 1.86, 1.86 and 1.88 Å; nearest metal Zn at 2.72 Å", "moved_from_there_Å": 0.59, "spin_in_s,_p_and_d": {"r²SCAN": "0.087 0.091 0.015", "LAK": "0.091 0.095 0.014", "HSE06": "0.094 0.100 0.017"}, "isotropic_coupling_MHz": {"r²SCAN": 1687, "LAK": 1760, "HSE06": 1798}, "principal_values_MHz": {"r²SCAN": [1622, 1625, 1815], "LAK": [1689, 1691, 1901], "HSE06": [1728, 1730, 1937]}}, {"nucleus": "¹⁷O of atom 166", "neighbours_(and_how_many_O_each_metal_has)": "Ga at 1.84 Å (3 O), Zn at 1.92 Å (4 O), Ga at 2.18 Å (5 O)", "from_the_defect_Å": 2.02, "in_the_perfect_film": "Ga at 1.79 Å (4 O), Zn at 1.89 Å (4 O), Zn at 1.98 Å (4 O)", "moved_from_there_Å": 1.28, "spin_in_s,_p_and_d": {"r²SCAN": "0.008 0.116 0.000", "LAK": "0.009 0.119 0.000", "HSE06": "0.009 0.115 0.000"}, "isotropic_coupling_MHz": {"r²SCAN": -73, "LAK": -78, "HSE06": -72}, "principal_values_MHz": {"r²SCAN": [-50, -50, -119], "LAK": [-56, -56, -121], "HSE06": [-48, -49, -119]}}, {"nucleus": "⁶⁷Zn of atom 55", "neighbours": "O at 1.92, 1.92 and 2.00 Å; nearest metal Ga at 2.62 Å", "from_the_defect_Å": 4.79, "in_the_perfect_film": "O at 1.92, 1.95, 1.98 and 2.06 Å; nearest metal Zn at 2.82 Å", "moved_from_there_Å": 0.06, "spin_in_s,_p_and_d": {"r²SCAN": "0.028 0.039 0.024", "LAK": "0.027 0.041 0.022", "HSE06": "0.031 0.043 0.022"}, "isotropic_coupling_MHz": {"r²SCAN": 124, "LAK": 115, "HSE06": 133}, "principal_values_MHz": {"r²SCAN": [114, 115, 144], "LAK": [104, 105, 137], "HSE06": [122, 123, 155]}}, {"nucleus": "¹⁷O of atom 96", "neighbours_(and_how_many_O_each_metal_has)": "Ga at 1.86 Å (5 O), Zn at 1.90 Å (4 O), Zn at 1.92 Å (3 O)", "from_the_defect_Å": 5.41, "in_the_perfect_film": "Ga at 1.85 Å (5 O), Zn at 1.88 Å (4 O), Zn at 1.95 Å (4 O)", "moved_from_there_Å": 0.02, "spin_in_s,_p_and_d": {"r²SCAN": "0.007 0.045 0.000", "LAK": "0.007 0.049 0.000", "HSE06": "0.007 0.042 0.000"}, "isotropic_coupling_MHz": {"r²SCAN": -65.4, "LAK": -66.3, "HSE06": -63.6}, "principal_values_MHz": {"r²SCAN": [-56.1, -56.5, -83.5], "LAK": [-57.1, -57.5, -84.2], "HSE06": [-54.7, -55.1, -81.2]}}, {"nucleus": "⁶⁷Zn of atom 58", "neighbours": "O at 1.88, 1.92, 2.00 and 2.12 Å; nearest metal Ga at 2.81 Å", "from_the_defect_Å": 7.08, "in_the_perfect_film": "O at 1.86, 1.93, 2.00 and 2.14 Å; nearest metal Ga at 2.81 Å", "moved_from_there_Å": 0.1, "spin_in_s,_p_and_d": {"r²SCAN": "0.004 0.003 0.001", "LAK": "0.004 0.003 0.001", "HSE06": "0.004 0.003 0.001"}, "isotropic_coupling_MHz": {"r²SCAN": 18.9, "LAK": 17.4, "HSE06": 16.2}, "principal_values_MHz": {"r²SCAN": [18.2, 18.3, 20.2], "LAK": [16.7, 16.8, 18.7], "HSE06": [15.5, 15.6, 17.4]}}, {"nucleus": "⁶⁷Zn of atom 48", "neighbours": "O at 1.92, 1.97, 2.01 and 2.45 Å; nearest metal Zn at 2.93 Å", "from_the_defect_Å": 3.8, "in_the_perfect_film": "O at 1.89, 1.94, 2.02 and 2.41 Å; nearest metal Zn at 2.82 Å", "moved_from_there_Å": 0.16, "spin_in_s,_p_and_d": {"r²SCAN": "-0.003 -0.002 0.002", "LAK": "-0.004 -0.003 0.001", "HSE06": "-0.003 -0.002 0.001"}, "isotropic_coupling_MHz": {"r²SCAN": -12.7, "LAK": -14.7, "HSE06": -12.5}, "principal_values_MHz": {"r²SCAN": [-12.2, -12.8, -13.2], "LAK": [-14.1, -14.8, -15.1], "HSE06": [-11.9, -12.6, -12.9]}}], "ESR_pattern's_standard_deviation_mT": {"whole": {"r²SCAN": 67.6, "LAK": 70.5, "HSE06": 72.0}, "without_the_nucleus_that_adds_most": {"r²SCAN": 3.3, "LAK": 2.7, "HSE06": 2.4}}, "run_times": ["r²SCAN single point with spin, and hyperfine couplings, in VASP (168 atoms): 1,214 s on 16 vCPUs (Intel Xeon).", "LAK single point with spin, and hyperfine couplings, in VASP (168 atoms): 1,981 s on 16 vCPUs (Intel Xeon).", "HSE06 single point with spin, and hyperfine couplings, in VASP (168 atoms): 3,306 s on 32 vCPUs (Intel Xeon)."]}